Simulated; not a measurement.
{"formula": "Zr2Au3Al2", "space_group": "C2/m", "property": "Mössbauer parameters", "of": {"nucleus": "197Au"}, "method": {"name": "r²SCAN", "program": "dft", "known_error": "Those of linear gold(I) were 11 to 38% too small, and those of square-planar gold(III) up to 1.9 mm/s off, most of all where the measured one is near zero."}, "notes": ["Spin–orbit coupling is left out, which can move the gradients at and beside Au. In our tests it moved some heavy elements' by next to nothing, and Bi's in Bi₂Se₃ by over half.", "Where the asymmetry is near 1, the signs and Vzz's axis say little.", "The line was fitted to shifts from −1.47 to +2.45 mm/s, so one outside that range may be further off."], "values": {"sites": {"Au1": {"isomer_shift_mm_per_s": null, "quadrupole_splitting_mm_per_s": -0.97, "Vzz_1e21_V_per_m2": -8.1, "asymmetry": 0.92, "Vzz_axis": "at 74° to its shortest bond (to Al)"}, "Au2": {"isomer_shift_mm_per_s": null, "quadrupole_splitting_mm_per_s": -1.0, "Vzz_1e21_V_per_m2": -8.78, "asymmetry": 0.69, "Vzz_axis": "at 52° to its shortest bond (to Al)"}}}, "structure": {"cell": {"a": 10.065, "b": 3.994, "c": 6.953, "beta": 114.57}, "sites": [["Zr", "4i", 0.3509, 0, 0.2094], ["Au", "2a", 0, 0, 0], ["Au", "4i", 0.1203, 0, 0.445], ["Al", "4i", 0.3553, 0, 0.7898]], "relaxed_in": "r²SCAN", "starting_structure": "a calculated one from the Alexandria database"}, "ground_state": {"method": "r²SCAN", "program": "dft", "energy_above_hull_meV_per_atom": 69, "magnetic_order": "none"}, "notes_on_the_results": {"notes": ["The parameters are for atoms at rest. Velocities are for the γ ray of 77.3 keV. The splitting has the sign of eQVzz, for the ground level's tabulated quadrupole moment Q of +547 mb (Stone, IAEA, INDC(NDS)-0833, 2021). A site's number counts its element's sites in the structure's order.", "At Au1 the isomer shift comes out as +3.41 mm/s.", "At Au2 the isomer shift comes out as +3.16 mm/s.", "By Löwdin's projections in the DFT code, Au1's d orbitals hold 9.51 electrons, and dxy + dx²−y² − (dxz + dyz)/2 − dz² is −0.05, with z along the axis of Vzz; Au2's d orbitals hold 9.58 electrons, and dxy + dx²−y² − (dxz + dyz)/2 − dz² is +0.02, with z along the axis of Vzz. These counts move charge from anions to cations, so they compare only between sites with like neighbours, and to about 0.03 electron. A positive imbalance makes Vzz more positive, but uneven p orbitals, which aren't counted, often outweigh it.", "The isomer shift is against a source in Pt, from the density at the nucleus by a straight line that is fitted to the measured shifts of 12 sites. It misses those by nearly a fifth of their range, so the shift isn't given as a value."]}, "run_times": {"this_property": ["r²SCAN single point with electric field gradients (7 atoms, 3,159 k-points): 38 s on 16 vCPUs (Intel Xeon).", "r²SCAN single point with electric field gradients on a coarser k-mesh as a check (7 atoms, 1,470 k-points): 40 s on 4 vCPUs (Intel Xeon).", "r²SCAN single point (7 atoms, 756 k-points): 13 s on 16 vCPUs (AMD EPYC).", "Together these used 16 vCPU-minutes."]}}